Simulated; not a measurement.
{"formula": "Zr9Mo4S", "space_group": "P6_3/mmc", "property": "plasma frequency and Fermi velocity", "method": {"name": "r²SCAN", "program": "The DFT code and BoltzTraP2 26.3.1", "known_error": "In our tests on 28 metals, its plasma frequencies missed the measured ones by 13% in the median and were mostly too high, most of all in the magnets Fe and FeSn, at 1.7 and 2.6 times the measured."}, "notes": ["BoltzTraP2 interpolated the bands from 1440 irreducible k-points. The sums over the Fermi surface are at 300 K, without spin–orbit coupling. The plasma frequency is Drude's, unscreened. All electrons are taken to have one mean free path λ, which isn't calculated. Correlations that make electrons heavier are left out."], "values": {"plasma_frequency_eV": 2.0, "rms_fermi_velocity_1e5_m_per_s": 1.89, "resistivity_times_mean_free_path_1e-16_ohm_m2": 25.5, "lowest_plasma_frequency_eV": 1.74, "highest_plasma_frequency_eV": 2.44, "resistivity_times_mean_free_path_along_best_axis_1e-16_ohm_m2": 17.4, "resistivity_times_mean_free_path_along_worst_axis_1e-16_ohm_m2": 33.4}, "structure": {"cell": {"a": 8.747, "c": 8.616}, "sites": [["Zr", "6h", 0.5403, 0.0806, 0.25], ["Zr", "12k", 0.1972, 0.3944, 0.0485], ["Mo", "2a", 0, 0, 0], ["Mo", "6h", 0.8918, 0.7836, 0.25], ["S", "2c", "1/3", "2/3", 0.25]], "relaxed_in": "r²SCAN", "starting_structure": "a calculated one from the Materials Project"}, "ground_state": {"method": "r²SCAN", "program": "dft", "energy_above_hull_meV_per_atom": 26, "magnetic_order": "none"}, "notes_on_the_results": {"notes": ["The plasma frequency is 1.74 eV in the ab plane and 2.44 along c, with a root mean square of 2.00. On their own k-mesh, these sums have 0.87 states per eV and atom at the Fermi level.", "The resistivity times λ is 33.4 × 10⁻¹⁶ Ω m² in the ab plane and 17.4 along c, with a harmonic mean of 25.5."]}, "run_times": {"this_property": ["r²SCAN single point with band energies, 13 runs (28 atoms, 5×5×5 k-mesh): from 9 s (bands at 24 k-points) to 2.6 min (bands at 480 k-points) on 16 vCPUs, summing to 20 min.", "BoltzTraP2, band interpolation and Boltzmann transport, 6 runs (28 atoms, 16 bands): from 3 s (24 irreducible k-points) to 25 s (1,440 irreducible k-points) on 4 vCPUs (Intel Xeon), summing to 45 s.", "Together these used 5.4 vCPU-hours."]}}